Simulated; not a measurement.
{"formula": "YAlSn", "space_group": "Cmcm", "property": "Mössbauer parameters", "of": {"nucleus": "119Sn"}, "method": {"name": "r²SCAN", "program": "dft", "known_error": "In our tests its isomer shifts missed 27 measured ones by 0.12 mm/s on average, and its splittings were typically a quarter off, and too large for tin(II)."}, "notes": ["The parameters are for atoms at rest. Velocities are for the γ ray of 23.87 keV. The splitting has the sign of eQVzz, for the excited level's tabulated quadrupole moment Q of −132 mb (Stone, IAEA, INDC(NDS)-0833, 2021).", "The isomer shift is against CaSnO₃ or SnO₂, from the density at the nucleus by a straight line that is fitted to the measured shifts of 27 sites. How well it ranks similar crystals hasn't been tested.", "Spin–orbit coupling is left out, which can move the gradients at and beside Sn. In our tests it moved some heavy elements' by next to nothing, and Bi's in Bi₂Se₃ by over half."], "structure": {"cell": {"a": 4.236, "b": 11.053, "c": 6.054}, "sites": [["Y", "4c", 0, 0.324, 0.25], ["Al", "4a", 0, 0, 0], ["Sn", "4c", 0, 0.6153, 0.25]], "relaxed_in": "r²SCAN", "starting_structure": "a calculated one from the Alexandria database"}, "values": {"sites": {"Sn": {"isomer_shift_mm_per_s": 1.86, "quadrupole_splitting_mm_per_s": -0.89, "Vzz_1e21_V_per_m2": 10.7, "asymmetry": 0.06, "Vzz_axis": "along a"}}}, "ground_state": {"method": "r²SCAN", "program": "dft", "energy_above_hull_meV_per_atom": 53, "magnetic_order": "none"}, "notes_on_the_results": {"notes": ["By Löwdin's projections, Sn's valence shell holds 1.27 s and 3.01 p electrons, of which the p orbital along the axis of Vzz holds 0.91 electrons, and the two across it 1.05 each on average. These counts move charge from anions to cations, so they compare only between sites with like neighbours, and to about 0.03 electron. In our tests an imbalance of under 0.2 electron followed the gradient poorly. In a few test crystals an s electron was worth about +3.6 mm/s of shift, and a p electron −0.4."]}, "run_times": {"this_property": ["r²SCAN single point with electric field gradients (6 atoms, 3,000 k-points): 14 s on 16 vCPUs (AMD EPYC).", "r²SCAN single point with electric field gradients (6 atoms, 1,296 k-points): 27 s on 4 vCPUs (AMD EPYC).", "r²SCAN single point (6 atoms, 600 k-points): 22 s on 4 vCPUs (AMD EPYC).", "Together these used 7.0 vCPU-minutes."]}}